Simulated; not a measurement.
{"formula": "Mg2Ti3O8", "space_group": "P6_3mc", "property": "point defect", "of": {"defect": "Li on Mg's site", "site": ["Mg", "2b", "1/3", "2/3", 0]}, "method": {"name": "HSE06 supercell at one k-point, with the atoms held where r²SCAN left them after a search in PBEsol, and corrected for its size", "program": "VASP 6.6.1, with our DFT code for the band gap and the permittivities, and pydefect 0.10.1 for the correction", "known_error": "Only two deep acceptors' levels were checked, which were 0.06 and 0.13 eV deeper than measured; it binds localised holes less deeply than our study in r²SCAN, by up to 2 eV in the widest gaps."}, "notes": ["This Li has no valence electron left to give once the defect's charge is −1, so at +1 the further holes are on the host's atoms. Only the nearest neighbours are listed, so longer bonds may be left out.", "In such a compound of Ti, HSE06's gap may be too wide as well as too narrow, and the levels' depths err with it.", "The remaining notes are on the crystal's structure and ground state.", "In a wide-gap oxide of Ti, V, Nb, Ta, Mo or W, the gap in r²SCAN is typically 0 to 15% below the measured edge of absorption, by our tests."], "caution": "Some of these results are doubtful; see the notes after them.", "values": {"host_band_gap_eV": 4.39, "stable_charges": null, "transition_levels": [{"charges": "+1/-1", "above_valence_band_eV": null, "below_conduction_band_eV": null}]}, "structure": {"cell": {"a": 5.915, "c": 9.341}, "sites": [["Mg", "2b", "1/3", "2/3", 0], ["Mg", "2b", "1/3", "2/3", 0.3931], ["Ti", "6c", 0.1628, 0.8372, 0.6726], ["O", "2a", 0, 0, 0.0649], ["O", "2b", "1/3", "2/3", 0.7856], ["O", "6c", 0.1634, 0.8366, 0.2713], ["O", "6c", 0.4811, 0.5189, 0.5503]], "relaxed_in": "r²SCAN", "starting_structure": "a calculated one from the Materials Project"}, "ground_state": {"method": "r²SCAN", "program": "our DFT code", "energy_above_hull_meV_per_atom": 48, "magnetic_order": "none"}, "notes_on_the_results": {"notes": ["Charges from +1 to −1 were calculated, in a supercell of 78 atoms whose images lie 10.2 Å apart. There, at one mean-value k-point, away from Γ, VASP relaxed ten defect structures with PBEsol, and then, with r²SCAN, the best at each charge that the defect held. A relaxation stops, often at its first step in the second functional, once it is predicted to gain under 4 meV more in the first or 8 meV in the second, and that gain is counted. One that runs out of steps may have up to 50 meV left. The size correction (after Kumagai and Oba) uses a static permittivity of 8 to 83 by axis. Of two sites it is on the one that is lowest at a charge of −1, by 0.49 eV in PBEsol. Its other charges were started only there, and on another site its levels may differ.", "VASP then ran HSE06 on four of the defect's structures and on the perfect cell, with the atoms held. Those are the states that were stable in r²SCAN or might become so, and the hybrid hasn't tested any other charge. The valence-band top is the perfect cell's highest level, moved by r²SCAN's step from its k-point to the true top, and the gap of 4.4 eV is HSE06's by our DFT code.", "The study in r²SCAN has these doubts. At a charge of +1, but for the move of the valence-band top to HSE06's, holes are bound hardly more deeply than in the perfect crystal, if at all, and may lie on the host. So that charge isn't counted. The charge 0 misses being stable by 0.12 eV. But its hole is taken to move with the valence-band top from r²SCAN to HSE06, which adds 0.69 eV, while those at +1 aren't, in much the same structure. So it may be stable, and its energy and levels aren't settled. Whether a charge more positive than 0 is stable isn't known, since that turns on an energy that this method can't give. The hybrid ran only on its structures, so a level beside a charge of +1 isn't settled here either.", "As the Fermi level rises through the gap, the defect's charge seems to go from +1 to −1. (+1/−1) isn't settled, and came out 1.35 eV above the valence-band top and 3.04 eV below the conduction-band bottom. It takes more than one electron at once (negative U), and there the charge 0 lies 0.47 eV higher.", "Counting from the valence-band top, the study from r²SCAN's energies, in the same gap, has (+1/−1) at 1.17 eV. Not all of that study's levels are settled.", "At a charge of −1, it has 4 O at 1.96 to 2.02 Å, where Mg had 4 O at 1.96 to 2.00 Å. At a charge of +1, it has 4 O at 1.92 to 1.96 Å, where Mg had 4 O at 1.96 to 2.00 Å, and one O atom has moved 0.8 Å off its site, and two O have formed a bond of 1.52 Å.", "At a charge of +1, HSE06 leaves a force of 0.9 eV/Å, net of any in the perfect cell, on an atom, so that state might gain up to some tenths of an eV by relaxing.", "The remaining notes are on the crystal's structure and ground state.", "Learned potentials relaxed some other structures of this formula and put them higher, and DFT didn't calculate them, so one may still be lower."]}, "run_times": {"this_property": ["Our DFT code, r²SCAN single point (26 atoms, 48 k-points): 7 s on 4 vCPUs (Intel Xeon 6975P-C).", "Our DFT code, HSE06 single point with band energies (26 atoms, 32 k-points, bands at 1 k-point): 62 s on 16 vCPUs (AMD EPYC).", "Our DFT code, r²SCAN single point with band energies (26 atoms, 75 k-points, bands at 4 k-points): 15 s on 4 vCPUs (Intel Xeon 6975P-C).", "Our DFT code, r²SCAN DFPT Γ-point phonons, permittivity and Born charges with their ground state (26 atoms, 48 k-points, further k-points of its own for the field's response): 72 s on 16 vCPUs (AMD EPYC).", "pydefect, finite-size charge corrections, 18 runs: 2 to 4 s each on 4 vCPUs (Intel Xeon), summing to 41 s.", "Its runs, timed or not, include those on the perfect crystal, and the semilocal search for the defect's structures."]}}